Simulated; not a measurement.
{"formula": "CeIn3", "space_group": "Pm-3m", "property": "relaxed structure and ground state", "method": {"name": "LDA", "program": "dft", "in_general": "The crystal is relaxed with density functional theory in a plane-wave PAW code, using LDA, the local density approximation, with spin. DFT starts from a learned potential's guess (PET-MAD or PET-OMat) where that lies near the starting structure, and from the starting structure too where the guess goes far. A few collinear magnetic orders are tried wherever a moment survives, and the relaxation keeps the starting symmetry unless such an order lowers it. All this is at 0 K, for perfectly ordered crystals, without zero-point energy, spin–orbit coupling, a Hubbard U or long-range dispersion forces.", "caveats": ["Its PAW files were made for PBE, and in tests two programs' LDA formation energies typically differed by 0.01 eV per atom, and by 0.02 in oxides."]}, "notes": ["Ce's 4f electrons are in the valence. Functionals often place such levels poorly, and we haven't tested LDA on them."], "structure": {"cell": {"a": 4.572}, "sites": [["Ce", "1a", 0, 0, 0], ["In", "3c", 0, 0.5, 0.5]], "relaxed_in": "LDA", "starting_structure": "a measured one from the Crystallography Open Database", "before_relaxation": {"space_group": "Pm-3m", "cell": {"a": 4.691}, "sites": [["Ce", "1a", 0, 0, 0], ["In", "3c", 0, 0.5, 0.5]]}}, "values": {"volume_Å3_per_atom": 23.89, "density_g_per_cm3": 8.42, "formation_energy_eV_per_atom": -0.429, "band_gap_eV": 0.0, "magnetic_order": "antiferromagnetic", "net_spin_moment_μB_per_formula_unit": 0.0, "largest_atomic_spin_moment_μB": 0.54}, "measured": ["Measured at an unlisted temperature: a = 4.691 Å (Moshopoulou et al., Acta Crystallographica B, 2006; COD 2100455). The relaxed volume is 7.4% smaller."], "notes_on_the_results": {"notes": ["Relaxed CeIn₃: space group Pm-3m, 4 atoms in the primitive cell, 23.89 Å³ per atom, 8.42 g/cm³", "Neighbours: Ce has 12 In at 3.23 Å [cuboctahedron]. In has 4 Ce at 3.23 Å and 8 In at 3.23 Å [cuboctahedron].", "Formation energy: −0.429 eV per atom, from fcc Ce (space group Fm-3m) and tetragonal In (space group I4/mmm).", "Magnetism: undecided, since the lowest states are too close to rank with confidence. One has a net moment of 0.6 μB per formula unit, and the results here are for another, which is antiferromagnetic, with no net moment. Spins are opposed in 1/3 of the Ce–Ce pairs at 4.57 Å and in 2/3 at 6.47 Å. The spins form alternating (100) layers, 4.6 Å apart. The moments within atomic spheres, whose radii are about 0.4 of each atom's shortest bond and so grow with it, are Ce ±0.54 μB. DFT often gives a metal weak moments that the real one lacks, so these may not be real.", "This is the lowest state found from five collinear starts. On the structure relaxed from parallel spins, rougher runs with fewer k-points give the states these energies in meV per Ce, by the share of Ce–Ce pairs that are opposed: this order (1/3 at 4.57 Å), −1.4; parallel, 0; 2/3 at 4.57 Å, +1.7; all at 4.57 Å, +5.5. With the full k-points, and relaxed only where that promised a gain, this state lies 3.7 meV per Ce below parallel spins. This order promised next to none, so its structure is the one to which the parallel start relaxed. The list leaves out the state without moments, which lies at +5.5.", "Band gap (LDA): none, so it is a metal. The density of states at the Fermi level, averaged over about 0.1 eV, is 1.54 per eV per atom."]}, "run_times": {"this_calculation": ["LDA single point, 7 runs: from 2 s (4 atoms, 500 k-points, light settings) to 23 s (8 atoms, 250 k-points, spin-polarised, light settings) on 4 vCPUs (AMD EPYC), summing to 66 s.", "LDA single point (8 atoms, 1,728 k-points, spin-polarised): 1.7 min on 16 vCPUs (Intel Xeon).", "LDA relaxation (4 atoms, 500 k-points, spin-polarised, 5 steps): 15 s on 4 vCPUs (AMD EPYC).", "LDA relaxation, 2 runs (4 atoms, spin-polarised): 13 s (2,916 k-points, 4 steps) and 17 s (3,456 k-points, 2 steps) on 16 vCPUs.", "LDA single point with band energies (8 atoms, 1,728 k-points, bands at 121 k-points, spin-polarised): 25 s on 16 vCPUs (AMD EPYC).", "Together these used 48 vCPU-minutes."]}}